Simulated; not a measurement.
{"formula": "TiNbCu", "space_group": "P4/nmm", "property": "electric field gradients and quadrupole couplings", "method": {"name": "r²SCAN", "program": "dft", "known_error": "In our tests on 74 crystals, 83 quadrupole couplings of various elements lay typically 10% from the measured ones, and within 25% four times in five, though small ones can be far off."}, "notes": ["The gradients are for atoms at rest. Vzz is the tensor's principal value of largest size. A coupling is the size of eQVzz/h, for the isotope's tabulated quadrupole moment Q (Stone, IAEA, INDC(NDS)-0833, 2021)."], "caution": "Some of these results are doubtful; see the notes after them.", "structure": {"origin_choice": 2, "cell": {"a": 3.21, "c": 8.986}, "sites": [["Ti", "2c", 0.25, 0.25, 0.2258], ["Nb", "2c", 0.25, 0.25, 0.5896], ["Cu", "2c", 0.25, 0.25, 0.9302]], "relaxed_in": "r²SCAN", "starting_structure": "a calculated one from the Alexandria database"}, "values": {"sites": {"Ti": {"Vzz_1e21_V_per_m2": 1.23, "asymmetry": 0.0, "isotope": "49Ti", "quadrupole_coupling_size_MHz": 7.36, "highest_NQR_line_MHz": 1.58}, "Nb": {"Vzz_1e21_V_per_m2": 2.36, "asymmetry": 0.0, "isotope": "93Nb", "quadrupole_coupling_size_MHz": 18.2, "highest_NQR_line_MHz": 3.04}, "Cu": {"Vzz_1e21_V_per_m2": -0.73, "asymmetry": 0.0, "Vzz_axis": "along c (towards a neighbouring Ti)", "isotope": "63Cu", "quadrupole_coupling_size_MHz": 3.9, "highest_NQR_line_MHz": 1.95}}}, "ground_state": {"method": "r²SCAN", "program": "dft", "energy_above_hull_meV_per_atom": 21, "magnetic_order": "none"}, "notes_on_the_results": {"notes": ["By Löwdin's projections, Cu's d orbitals hold 9.69 electrons, and dxy + dx²−y² − (dxz + dyz)/2 − dz² is +0.03, with z along the axis of Vzz. These counts move charge from anions to cations, so they compare only between sites with like neighbours, and to about 0.03 electron. A positive imbalance makes Vzz more positive, but uneven p orbitals, which aren't counted, often outweigh it.", "At Ti and Nb, a coarser mesh of k-points may change the gradient by up to a quarter, or by 0.04 × 10²¹ V/m² where it is small."]}, "run_times": {"this_property": ["r²SCAN single point with electric field gradients (6 atoms, 4,332 k-points): 12 s on 16 vCPUs (AMD EPYC).", "r²SCAN single point with electric field gradients (6 atoms, 1,960 k-points): 20 s on 4 vCPUs (AMD EPYC).", "r²SCAN single point (6 atoms, 968 k-points): 14 s on 4 vCPUs (AMD EPYC).", "Together these used 5.5 vCPU-minutes."]}}